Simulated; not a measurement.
{"title": "Inhibitor's displacement, on α-cristobalite SiO₂(101) with 4.9 single silanols per nm²: first SiMe₃(NMe₂) binds at O–H and loses NMe₂ as HNMe₂; and in this step GaMe₃ displaces the grafted silyl group, which leaves with Me", "sort": "inhibitor's displacement", "process": "Steps of this sort occur in area-selective deposition. These molecules and this surface are one of many combinations that were calculated for comparison, and need not be a working process.", "equation": "O–SiMe₃* + GaMe₃ → O–GaMe₂* + SiMe₄", "notation": "A star marks what is bound to the surface. The atoms before a grafted atom count the surface's hydrogens that its ligands have taken, and it may be bonded to more. Me is methyl and NMe₂ is dimethylamido.", "surface": "α-cristobalite SiO₂(101) with 4.9 single silanols per nm², carrying the product of O–H* + SiMe₃(NMe₂) → O–SiMe₃* + HNMe₂. Its Si atom is bonded to one O of the face's own", "molecules": ["SiMe₃(NMe₂), (dimethylamino)trimethylsilane (DMATMS)", "GaMe₃, trimethylgallium (TMGa)"], "series": [{"series": "on α-cristobalite SiO₂(101) with 4.9 single silanols per nm²: first SiMe₃(NMe₂) binds at O–H and loses NMe₂ as HNMe₂; and in this step MMe₃ displaces the grafted silyl group, which leaves with Me", "what_changes": "the central atom M", "here": "Ga"}], "method": {"slab": "The slab was cut from the bulk crystal, with two sheets of tetrahedra. Its lowest layers are held at the bulk's places, and their cut bonds are capped with H. Its top was annealed with the learned potential PET-MAD-S 1.6, and r²SCAN+rVV10 then chose among several forms. The cell has r²SCAN+rVV10's own lattice constants. For this record DFT relaxed all but the 40 held atoms of the slab's 124 (Si₃₃C₃H₂₄O₆₄), in a periodic cell of 12.86 by 12.86 Å at 99° (1.63 nm²) that is 27.5 Å high.", "dft": "Plane-wave PAW DFT in our DFT code, with a cutoff of 540 eV (around which the plane waves fade out), the Γ point alone, Gaussian smearing of 0.01 eV and a dipole correction. Each gas is one molecule in a box, at the same cutoff. Structures were converged on r²SCAN+rVV10's own forces, to 0.03 eV/Å unless a doubt says otherwise, by our optimiser, in which a learned potential only chooses the next point. Each energy is then a single point with a search for lower electronic states, magnetic ones included. The values in HSE06-D3(BJ), rev-vdW-DF2, RPBE and ωB97M-V are such single points on r²SCAN+rVV10's structures, and not those methods' own minima or saddles. RPBE has no dispersion term, so can put a state that dispersion binds, as it does a large adsorbed molecule, far too high.", "search": "Paths were searched with the potential PET-MAD (PET-MAD-S 1.6, learned from r²SCAN without spin), with D3(BJ) added. From 2 choices of reacting atoms it relaxed 224 poses with the bonds half made, tried to climb from 34 of them to saddles, and drove the bonds from 20 other starts, and found 40 paths, repeats included. A second learned potential made 175 further searches for saddles and relaxed 200 poses of the adsorbed gas. 8 of the lowest paths were then tried in DFT. The record gives one that runs downhill from the gas if there is one, and otherwise the lowest, preferring those without side reactions. Each saddle has a negative curvature in DFT, and was followed down on both sides. A lower path, or another reaction altogether, may exist. Any barrier between the gas and the path's start wasn't searched for in DFT.", "zero_point_terms": "They are harmonic, from the vibrations of 13 atoms at and around the reacting bonds, with all the others held. Each is for r²SCAN+rVV10's own states, and needn't suit a method whose value is between others. None is given for a value whose free molecule isn't wholly among those atoms.", "warnings": "The optimiser's points go through the program's interface for dynamics, which can warn of a trajectory's energy whenever the search jumps to an unrelated structure. A real change of electronic state at a given structure shows against its single point, and is then listed as a doubt."}, "known_errors": ["This sort of step hasn't been checked against measurements. Where 17 of our saddles' energies from the gas were set against experiments, mostly for small molecules on silicon and metals, r²SCAN+rVV10 was off by 0.38 eV on average (70% of their mean size), and too low in 16. On the same structures the error was 0.30 eV (55%) in rev-vdW-DF2, 0.28 eV (51%) in RPBE.", "In 97 random steps of this kind, searched with one potential, a second search with twice the tries found a path more than 0.1 eV lower, or one with no barrier, in 16, where barriers averaged 0.9 eV. Three slower ones hadn't ended, and neither search can find a mechanism that wasn't among its routes.", "On our structures, mostly of non-metals, VASP's single points repeated 133 of r²SCAN+rVV10's barriers to 0.008 eV on average (1% of their mean size), and 159 reaction energies to 0.012 eV (1%). A finer k-mesh moved such values by under 0.01 eV on average (under 1%), and by 0.17 eV at most.", "Energies are electronic ones, extrapolated to no smearing, with no zero-point, thermal or entropy terms and no spin–orbit coupling. They hold for this slab and coverage, and the slab's size wasn't varied for this case."], "reacting_bonds": {"site_and_mechanism": "across the silyl group's Si–O bond", "bonds_to_form": ["Ga125–O98", "Si112–C130"], "bonds_to_break": ["Si112–O98"], "bonds_free_to_break_or_stay": ["Ga125–C130"]}, "outcome": "One saddle was found on the path.", "values": [{"quantity": "barrier", "definition": "The energy of the saddle less that of the adsorbed complex. The path itself starts 0.09 eV above the latter, and no barrier between those two was calculated.", "eV": {"r²SCAN+rVV10": 2.56, "HSE06-D3(BJ)": 2.71, "rev-vdW-DF2": 2.53, "RPBE": 2.99, "ωB97M-V": 2.61}, "agreement": "The slab's 4 methods with dispersion span 0.18 eV, or 7% of r²SCAN+rVV10's value.", "zero_point_term_to_add_eV": {"r²SCAN+rVV10": -0.01}}, {"quantity": "saddle's energy from the gas", "definition": "The energy of the saddle less that of the reactants apart. It's negative where the saddle lies below the gas's level.", "eV": {"r²SCAN+rVV10": 1.7, "HSE06-D3(BJ)": 1.82, "rev-vdW-DF2": 1.84, "RPBE": 3.18, "ωB97M-V": 1.75}, "agreement": "The slab's 4 methods with dispersion agree on the sign, and span 0.14 eV, or 8% of r²SCAN+rVV10's value. RPBE, without dispersion, has the same sign as r²SCAN+rVV10."}, {"quantity": "reverse barrier", "definition": "The energy of the saddle less that of the path's end.", "eV": {"r²SCAN+rVV10": 2.15, "HSE06-D3(BJ)": 2.25, "rev-vdW-DF2": 2.14, "RPBE": 2.75, "ωB97M-V": 2.18}, "agreement": "The slab's 4 methods with dispersion span 0.11 eV, or 5% of r²SCAN+rVV10's value.", "zero_point_term_to_add_eV": {"r²SCAN+rVV10": -0.02}}, {"quantity": "largest rise", "definition": "Each method's own largest rise from one state to a later one, between the reactants and the products, among the states that it calculated. In r²SCAN+rVV10 it's from the adsorbed complex to the saddle.", "eV": {"r²SCAN+rVV10": 2.56, "HSE06-D3(BJ)": 2.71, "rev-vdW-DF2": 2.53, "RPBE": 3.18, "ωB97M-V": 2.61}, "agreement": "The slab's 4 methods with dispersion span 0.18 eV, or 7% of r²SCAN+rVV10's value.", "zero_point_term_to_add_eV": {"r²SCAN+rVV10": -0.01}}, {"quantity": "adsorption energy", "definition": "The energy of the adsorbed complex less that of the reactants apart. It's negative where the gas binds, before it reacts. Only places near the reacting sites were searched.", "eV": {"r²SCAN+rVV10": -0.86, "HSE06-D3(BJ)": -0.89, "rev-vdW-DF2": -0.69, "RPBE": 0.19, "ωB97M-V": -0.86}, "agreement": "The slab's 4 methods with dispersion agree on the sign, and span 0.20 eV, or 23% of r²SCAN+rVV10's value. RPBE, without dispersion, has the opposite sign to r²SCAN+rVV10."}, {"quantity": "reaction energy", "definition": "The energy of the products apart less that of the reactants apart. It's negative where the step releases energy. The surface after was relaxed from this path's end, and may not be in its lowest form.", "eV": {"r²SCAN+rVV10": -0.01, "HSE06-D3(BJ)": 0.08, "rev-vdW-DF2": 0.09, "RPBE": 0.1, "ωB97M-V": 0.05}, "agreement": "The slab's 4 methods with dispersion lie on both sides of zero, and span 0.10 eV."}, {"quantity": "reaction energy to the lowest product found", "definition": "The same equation's energy, to the lowest product of a separate search over sites and conformers, which a learned potential proposed and DFT relaxed. No path to that product was calculated. This case's series take this value. Its route or site, before it relaxed: across the silyl group's Si–O bond. In it O98 is bonded to Si74 and Ga125; Ga125 is bonded to O98, C134, C126 and O104.", "eV": {"r²SCAN+rVV10": -0.21, "HSE06-D3(BJ)": -0.07, "rev-vdW-DF2": -0.13, "RPBE": 0.01, "ωB97M-V": -0.14}, "agreement": "The slab's 4 methods with dispersion agree on the sign, and span 0.14 eV, or 67% of r²SCAN+rVV10's value."}, {"quantity": "reaction energy before anything leaves", "definition": "The energy of the path's end less that of the reactants apart.", "eV": {"r²SCAN+rVV10": -0.45, "HSE06-D3(BJ)": -0.43, "rev-vdW-DF2": -0.3, "RPBE": 0.43, "ωB97M-V": -0.43}, "agreement": "The slab's 4 methods with dispersion agree on the sign, and span 0.15 eV, or 33% of r²SCAN+rVV10's value. RPBE, without dispersion, has the opposite sign to r²SCAN+rVV10."}, {"quantity": "desorption energy of what leaves", "definition": "The energy of the products apart less that of the path's end. It includes the surface's relaxation afterwards, and no barrier to it was searched for.", "eV": {"r²SCAN+rVV10": 0.44, "HSE06-D3(BJ)": 0.51, "rev-vdW-DF2": 0.39, "RPBE": -0.33, "ωB97M-V": 0.48}, "agreement": "The slab's 4 methods with dispersion agree on the sign, and span 0.12 eV, or 27% of r²SCAN+rVV10's value. RPBE, without dispersion, has the opposite sign to r²SCAN+rVV10."}], "rate_constants": {"about": "log₁₀ of rates in s⁻¹ over one saddle at one site, by harmonic transition-state theory. Each takes its method's energies, and r²SCAN+rVV10's quantum vibrations of the atoms that the zero-point terms cover, with those under 50 cm⁻¹ raised to that. The spread is that of the methods with dispersion. It isn't the whole error, since tunnelling, other paths, anharmonic motion and the other atoms' entropy are left out. None is given where a barrier is too low for the theory, or from a molecule that the method binds by under 3kT. They haven't been checked against measurements, and aren't rates of growth or etching.", "tables": [{"of": "From the adsorbed complex over the saddle. The molecule can desorb instead, so this doesn't rank gases by how readily they react.", "rates": [{"celsius": 100, "log10_per_second": {"r²SCAN+rVV10": -22.6, "HSE06-D3(BJ)": -24.6, "rev-vdW-DF2": -22.2, "RPBE": null, "ωB97M-V": -23.3}, "spread_in_decades": 2.4}, {"celsius": 200, "log10_per_second": {"r²SCAN+rVV10": -15.3, "HSE06-D3(BJ)": -16.9, "rev-vdW-DF2": -15.0, "RPBE": null, "ωB97M-V": -15.8}, "spread_in_decades": 1.9}, {"celsius": 300, "log10_per_second": {"r²SCAN+rVV10": -10.6, "HSE06-D3(BJ)": -11.9, "rev-vdW-DF2": -10.3, "RPBE": null, "ωB97M-V": -11.0}, "spread_in_decades": 1.6}, {"celsius": 400, "log10_per_second": {"r²SCAN+rVV10": -7.2, "HSE06-D3(BJ)": -8.3, "rev-vdW-DF2": -7.0, "RPBE": null, "ωB97M-V": -7.6}, "spread_in_decades": 1.3}]}, {"of": "Backwards from the path's end over the saddle. The molecule can desorb instead, so this doesn't rank gases by how readily they react.", "rates": [{"celsius": 100, "log10_per_second": {"r²SCAN+rVV10": -16.5, "HSE06-D3(BJ)": -17.9, "rev-vdW-DF2": -16.4, "RPBE": null, "ωB97M-V": -17.0}, "spread_in_decades": 1.5}, {"celsius": 200, "log10_per_second": {"r²SCAN+rVV10": -10.4, "HSE06-D3(BJ)": -11.5, "rev-vdW-DF2": -10.3, "RPBE": null, "ωB97M-V": -10.8}, "spread_in_decades": 1.2}, {"celsius": 300, "log10_per_second": {"r²SCAN+rVV10": -6.4, "HSE06-D3(BJ)": -7.3, "rev-vdW-DF2": -6.4, "RPBE": null, "ωB97M-V": -6.7}, "spread_in_decades": 0.9}, {"celsius": 400, "log10_per_second": {"r²SCAN+rVV10": -3.7, "HSE06-D3(BJ)": -4.4, "rev-vdW-DF2": -3.6, "RPBE": null, "ωB97M-V": -3.9}, "spread_in_decades": 0.8}]}]}, "states": {"about": "All of these are r²SCAN+rVV10's, unless a key names another method. An atom's number is its place in the cell, and a bonded neighbour is any atom within about 1.3 times the sum of the covalent radii, which at a saddle can be a mere contact. Energies count from the surface before the step, with any arriving gas far away. An imaginary wavenumber is from DFT's curvature along a direction that the optimiser's model gave, so its size is a lower limit. Stiff vibrations are the harmonic ones above 1300 cm⁻¹, of the atoms around the reacting bonds alone. A slab's gap and edges are those of the whole thin slab at its k-points, surface states and underside included, so they aren't the material's own. Where a molecule has no bound empty level, its LUMO is a state of its box. The dipole is the whole cell's, and is positive where its positive end is on top.", "in_order": [{"state": "the surface before the step", "is": "a minimum", "lengths_Å": {"Si112–O98": 1.67}, "bonded_neighbours_Å": {"O98": "Si74 1.60, Si112 1.67", "Si112": "O98 1.67, C121 1.86, C117 1.86, C113 1.86"}, "bader_charges_e": {"O98": -1.69, "Si112": 3.05}, "gap_eV": {"r²SCAN+rVV10": 5.97, "HSE06-D3(BJ)": 6.82}, "band_edges_from_the_vacuum_eV": {"r²SCAN+rVV10": {"highest_filled": -7.32, "lowest_empty": -1.35}, "HSE06-D3(BJ)": {"highest_filled": -7.99, "lowest_empty": -1.17}}, "dipole_e_Å": 0.13}, {"state": "the arriving gas", "is": "a molecule of GaC₃H₉", "lengths_Å": {"Ga125–C130": 1.96}, "stiff_vibrations_per_cm": [1449, 1453, 3023, 3088, 3116], "bonded_neighbours_Å": {"Ga125": "C126 1.96, C134 1.96, C130 1.96", "C130": "H132 1.09, H133 1.09, H131 1.09, Ga125 1.96"}, "bader_charges_e": {"Ga125": 1.31, "C130": -0.41}, "homo_lumo_gap_eV": {"r²SCAN+rVV10": 5.44, "HSE06-D3(BJ)": 6.18}}, {"state": "the adsorbed complex", "is": "a minimum off the path, the lowest that was found with the gas whole, which may lie at another site", "energy_eV": -0.86, "lengths_Å": {"Ga125–C130": 1.97, "Ga125–O100": 2.26, "Ga125–Si76": 3.56}, "stiff_vibrations_per_cm": [1453, 1458, 3013, 3082, 3102], "bonded_neighbours_Å": {"Si76": "O65 1.60, O70 1.61, O52 1.61, O100 1.65", "O100": "H103 0.97, Si76 1.65, Ga125 2.26", "Ga125": "C130 1.97, C134 1.98, C126 1.98, O100 2.26", "C130": "H131 1.09, H132 1.09, H133 1.09, Ga125 1.97"}, "bader_charges_e": {"Si76": 3.36, "O100": -1.45, "Ga125": 1.38, "C130": -0.41, "sum over the atoms from the gas": 0.0}, "gap_eV": {"r²SCAN+rVV10": 4.83, "HSE06-D3(BJ)": 5.58}, "dipole_e_Å": 0.13, "other_bonds_since_the_reactants": "O100–Ga125 formed"}, {"state": "the path's start", "is": "a minimum", "energy_eV": -0.77, "lengths_Å": {"Ga125–O98": 4.9, "Si112–C130": 4.66, "Si112–O98": 1.67, "Ga125–C130": 1.97}, "other_bonds_since_the_reactants": "O104–Ga125 formed"}, {"state": "the saddle", "is": "a saddle", "energy_eV": 1.7, "lengths_Å": {"Ga125–O98": 1.96, "Si112–C130": 2.34, "Si112–O98": 2.14, "Ga125–C130": 2.11}, "angles_deg": {"Si112–O98–Ga125": 86, "C130–Ga125–O98": 89, "O98–Si112–C130": 79, "Ga125–C130–Si112": 78}, "imaginary_wavenumber_per_cm": 187, "stiff_vibrations_per_cm": [1456, 1465, 2981, 3098, 3167], "bonded_neighbours_Å": {"O98": "Si74 1.62, Si112 2.14, Ga125 1.96", "Si112": "C113 1.86, C117 1.88, C121 1.90, C130 2.34, O98 2.14", "Ga125": "O98 1.96, C126 1.97, C134 1.98, C130 2.11", "C130": "H131 1.08, H133 1.09, H132 1.10, Ga125 2.11, Si112 2.34"}, "bader_charges_e": {"O98": -1.59, "Si112": 2.84, "Ga125": 1.45, "C130": -0.58}, "gap_eV": {"r²SCAN+rVV10": 5.01, "HSE06-D3(BJ)": 5.74}, "dipole_e_Å": 0.19}, {"state": "the path's end", "is": "a minimum", "energy_eV": -0.45, "lengths_Å": {"Ga125–O98": 1.83, "Si112–C130": 1.88, "Si112–O98": 4.47, "Ga125–C130": 3.51}, "stiff_vibrations_per_cm": [1453, 1461, 3007, 3086, 3094], "bonded_neighbours_Å": {"O98": "Si74 1.59, Ga125 1.83", "Si112": "C113 1.87, C121 1.87, C117 1.87, C130 1.88", "Ga125": "O98 1.83, O105 2.35, C134 1.95, C126 1.95", "C130": "H131 1.09, H133 1.09, H132 1.09, Si112 1.88"}, "bader_charges_e": {"O98": -1.56, "Si112": 2.94, "Ga125": 1.55, "C130": -0.72}, "gap_eV": {"r²SCAN+rVV10": 5.44, "HSE06-D3(BJ)": 6.19}, "dipole_e_Å": 0.24, "other_bonds_since_the_reactants": "O105–Ga125 formed"}, {"state": "the surface after the step", "is": "a minimum", "lengths_Å": {"Ga125–O98": 1.83}, "bonded_neighbours_Å": {"O98": "Si74 1.59, Ga125 1.83", "Ga125": "O98 1.83, O105 2.33, C134 1.95, C126 1.95"}, "bader_charges_e": {"O98": -1.56, "Ga125": 1.56}, "gap_eV": {"r²SCAN+rVV10": 5.44, "HSE06-D3(BJ)": 6.18}, "band_edges_from_the_vacuum_eV": {"r²SCAN+rVV10": {"highest_filled": -6.73, "lowest_empty": -1.28}, "HSE06-D3(BJ)": {"highest_filled": -7.35, "lowest_empty": -1.17}}, "dipole_e_Å": 0.28, "other_bonds_since_the_reactants": "O105–Ga125 formed"}, {"state": "the leaving gas", "is": "a molecule of SiC₄H₁₂", "lengths_Å": {"Si112–C130": 1.87}, "stiff_vibrations_per_cm": [1455, 1455, 3022, 3097, 3098], "bonded_neighbours_Å": {"Si112": "C117 1.87, C130 1.87, C113 1.87, C121 1.87", "C130": "H132 1.09, H133 1.09, H131 1.09, Si112 1.87"}, "bader_charges_e": {"Si112": 2.94, "C130": -0.72}, "homo_lumo_gap_eV": {"r²SCAN+rVV10": 7.07, "HSE06-D3(BJ)": 7.35}}]}, "structures": {"about": "Positions in Å of the reacting groups and the atoms that hold them, with the vacuum along +z. The slab is periodic in its plane, so two bonded atoms may be printed a cell apart. The minima and saddles are r²SCAN+rVV10's.", "the path's start": "Si74 1.15 10.58 12.41; O98 1.20 11.11 13.93; O104 5.04 11.58 14.24; O105 0.95 14.89 14.26; Si112 0.90 10.38 15.41; C113 2.35 9.28 15.81; H114 3.29 9.85 15.83; H115 2.23 8.82 16.79; H116 2.46 8.48 15.08; C117 -0.65 9.36 15.29; H118 -0.81 8.82 16.23; H119 -0.59 8.62 14.49; H120 -1.54 9.98 15.11; C121 0.70 11.74 16.65; H122 -0.06 12.46 16.32; H123 1.63 12.28 16.83; H124 0.36 11.33 17.61; Ga125 5.22 12.81 16.14; C126 3.64 13.90 15.63; H127 2.92 13.21 15.18; H128 3.89 14.68 14.90; H129 3.19 14.37 16.50; C130 4.97 11.36 17.44; H131 3.93 11.15 17.67; H132 5.47 11.63 18.38; H133 5.44 10.43 17.11; C134 7.03 13.55 15.88; H135 7.03 14.45 15.26; H136 7.46 13.81 16.85; H137 7.68 12.81 15.42", "the saddle": "Si74 1.20 10.55 12.63; O98 1.30 10.78 14.24; O104 4.90 11.51 14.14; O105 0.79 15.06 14.23; Si112 0.93 9.40 15.83; C113 2.20 8.08 15.51; H114 2.99 8.41 14.83; H115 2.69 7.77 16.44; H116 1.73 7.20 15.07; C117 -0.67 8.97 14.95; H118 -1.07 8.09 15.46; H119 -0.57 8.72 13.89; H120 -1.41 9.76 15.04; C121 0.21 9.28 17.59; H122 -0.76 9.79 17.64; H123 0.83 9.64 18.41; H124 0.00 8.22 17.75; Ga125 1.52 12.13 15.64; C126 -0.33 12.59 16.13; H127 -0.98 12.46 15.26; H128 -0.40 13.63 16.44; H129 -0.73 11.97 16.93; C130 2.61 10.73 16.77; H131 2.66 9.77 17.29; H132 2.59 11.45 17.60; H133 3.55 10.85 16.23; C134 2.94 13.50 15.56; H135 3.20 13.90 14.57; H136 2.70 14.34 16.22; H137 3.85 13.05 15.94", "the path's end": "Si74 1.24 10.65 12.43; O98 1.51 11.36 13.83; O104 4.94 11.61 14.26; O105 1.23 14.67 14.21; Si112 0.81 7.97 16.64; C113 1.94 6.64 15.99; H114 2.48 6.97 15.09; H115 2.69 6.38 16.74; H116 1.39 5.73 15.73; C117 -0.61 8.33 15.47; H118 -1.23 7.45 15.33; H119 -0.27 8.67 14.49; H120 -1.26 9.12 15.88; C121 0.10 7.43 18.29; H122 -0.56 8.19 18.71; H123 0.89 7.23 19.02; H124 -0.48 6.51 18.19; Ga125 1.13 12.54 15.19; C126 -0.75 12.50 15.72; H127 -1.38 12.15 14.90; H128 -1.06 13.48 16.07; H129 -0.88 11.81 16.55; C130 1.81 9.54 16.87; H131 2.66 9.38 17.53; H132 1.21 10.34 17.29; H133 2.20 9.87 15.90; C134 2.69 13.06 16.23; H135 3.51 13.40 15.59; H136 2.43 13.85 16.94; H137 3.07 12.22 16.82"}, "run_times": ["search for the lowest product with the learned potential PET-MAD and D3(BJ), 2 runs (134 to 137 atoms): 604 to 611 s each on 16 vCPUs (AMD EPYC, Intel Xeon).", "first guesses at the step's saddles with the learned potential PET-MAD and D3(BJ), 2 runs (134 to 137 atoms): 273 to 630 s each on 16 vCPUs (Intel Xeon).", "relaxations with a learned potential, and not DFT, 3 runs (120 to 137 atoms): 37 to 65 s each on one shared H100.", "checks of the proposed structures with the learned potential PET-MAD and D3(BJ), 3 runs (134 to 137 atoms): 56 to 275 s each on 8 vCPUs (AMD EPYC, Intel Xeon).", "r²SCAN+rVV10 relaxation in our DFT code, with the learned potential PET-MAD choosing the steps, 16 runs (112 to 137 atoms): 32 to 310 s each on 16 vCPUs (AMD EPYC, Intel Xeon, Intel Xeon 6975P-C).", "r²SCAN+rVV10 single point in our DFT code, with a search for lower electronic states, 19 runs (112 to 137 atoms): 43 to 333 s each on 16 vCPUs (AMD EPYC, Intel Xeon, Intel Xeon Platinum 8488C).", "r²SCAN+rVV10 relaxation of a molecule in our DFT code, with the learned potential PET-MAD choosing the steps, 3 runs (13 to 22 atoms): 37 to 64 s each on 8 vCPUs (AMD EPYC, Intel Xeon).", "r²SCAN+rVV10 single point of a molecule in our DFT code, with a search for lower electronic states, 3 runs (13 to 22 atoms): 37 to 59 s each on 8 vCPUs (AMD EPYC, Intel Xeon).", "search for the step's paths with the learned potential PET-MAD and D3(BJ) (137 atoms): 4,925 s on 16 vCPUs (Intel Xeon).", "searches for saddles and their ends with a learned potential, and not DFT, 3 runs (137 atoms): 57 to 298 s each on one shared H100.", "turning groups about their bonds, with no energies: 2 s on 4 vCPUs (Intel Xeon).", "r²SCAN+rVV10 search for saddles and their ends in our DFT code, with the learned potential PET-MAD choosing the steps (137 atoms): 1,698 s on 16 vCPUs (AMD EPYC).", "rev-vdW-DF2 single point in our DFT code, with a search for lower electronic states, 2 runs (120 to 124 atoms): 71 to 97 s each on 16 vCPUs (AMD EPYC, AMD EPYC 9755).", "RPBE single point in our DFT code, with a search for lower electronic states, 2 runs (120 to 124 atoms): 34 to 90 s each on 16 vCPUs (AMD EPYC, Intel Xeon).", "HSE06-D3(BJ) single point in our DFT code, with a search for lower electronic states (120 atoms): 332 s on 16 vCPUs (Intel Xeon).", "ωB97M-V single point in our DFT code, with a search for lower electronic states (120 atoms): 2,075 s on 16 vCPUs (Intel Xeon).", "rev-vdW-DF2 single point of a molecule in our DFT code, with a search for lower electronic states, 2 runs (13 to 17 atoms): 20 to 67 s each on 8 vCPUs (AMD EPYC, Intel Xeon).", "RPBE single point of a molecule in our DFT code, with a search for lower electronic states, 2 runs (13 to 17 atoms): 11 to 21 s each on 8 vCPUs (AMD EPYC, AMD EPYC 9755).", "HSE06-D3(BJ) single point of a molecule in our DFT code, with a search for lower electronic states, 2 runs (13 to 17 atoms): 38 to 78 s each on 8 vCPUs (AMD EPYC, Intel Xeon).", "ωB97M-V single point of a molecule in our DFT code, with a search for lower electronic states, 2 runs (13 to 17 atoms): 98 to 169 s each on 8 vCPUs (AMD EPYC, Intel Xeon).", "HSE06-D3(BJ) single point in our DFT code, with a search for lower electronic states (124 atoms): 19 s on one H200.", "ωB97M-V single point in our DFT code, with a search for lower electronic states (124 atoms): 26 s on one H200.", "rev-vdW-DF2 single points on 4 structures in our DFT code, with a search for lower electronic states (137 atoms): 260 s on 16 vCPUs (AMD EPYC).", "RPBE single points on 4 structures in our DFT code, with a search for lower electronic states (137 atoms): 390 s on 16 vCPUs (Intel Xeon).", "HSE06-D3(BJ) single points on 4 structures in our DFT code, with a search for lower electronic states (137 atoms): 1,786 s on 16 vCPUs (Intel Xeon).", "ωB97M-V single points on 4 structures in our DFT code, with a search for lower electronic states (137 atoms): 5,111 s on 16 vCPUs (AMD EPYC 9755).", "r²SCAN+rVV10 force constants by finite differences in our DFT code, 5 runs (120 to 137 atoms): 362 to 1,785 s each on 16 vCPUs (AMD EPYC, Intel Xeon).", "r²SCAN+rVV10 force constants by finite differences in our DFT code, 2 runs (13 to 17 atoms): 201 to 449 s each on 8 vCPUs (AMD EPYC, AMD EPYC 9755)."]}